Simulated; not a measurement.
{"formula": "HfNb3O6", "space_group": "R-3", "property": "point defect", "of": {"defect": "O vacancy", "site": ["O", "18f", 0.0222, 0.204, 0.6726]}, "method": {"name": "HSE06 supercell at one k-point, with the atoms held where r²SCAN left them after a search in PBEsol, and corrected for its size", "program": "VASP 6.6.1, with our DFT code for the band gap and the permittivities, and pydefect 0.10.1 for the correction", "known_error": "Seven anion vacancies' levels were 0.5 eV from measured ones on average."}, "notes": ["The remaining notes are on the crystal's structure and ground state.", "The gap in r²SCAN is typically 20 to 30% too narrow, by our tests."], "caution": "Some of these results are doubtful; see the notes after them.", "structure": {"cell": {"a": 8.152, "c": 14.552}, "sites": [["Hf", "6c", 0, 0, 0.2246], ["Nb", "18f", 0.0212, 0.21, 0.4226], ["O", "18f", 0.0222, 0.204, 0.6726], ["O", "18f", 0.0818, 0.5044, 0.8305]], "relaxed_in": "r²SCAN", "starting_structure": "a guess, made by putting other elements into another crystal's structure, and relaxing or resizing it with learned potentials"}, "values": {"host_band_gap_eV": 2.0, "stable_charges": [1, 0, -1, -2], "transition_levels": [{"charges": "+1/0", "above_valence_band_eV": 0.46, "below_conduction_band_eV": 1.54}, {"charges": "0/-1", "above_valence_band_eV": 1.63, "below_conduction_band_eV": 0.37}, {"charges": "-1/-2", "above_valence_band_eV": 1.97, "below_conduction_band_eV": 0.03}]}, "ground_state": {"method": "r²SCAN", "program": "our DFT code", "energy_above_hull_meV_per_atom": 0, "magnetic_order": "none"}, "notes_on_the_results": {"notes": ["Charges from +2 to −2 were calculated, in a supercell of 80 atoms whose images lie 10.6 Å apart. There, at one k-point, VASP relaxed eleven defect structures with PBEsol, and then, with r²SCAN, the best at each charge that the defect held. A relaxation stops, often at its first step in the second functional, once it is predicted to gain under 4 meV more in the first or 8 meV in the second, and that gain is counted. One that runs out of steps may have up to 50 meV left. The size correction (after Kumagai and Oba) uses a static permittivity of 12.9 to 13.1 by axis. Of two sites it is on the one that is lowest at a charge of 0, by 0.52 eV in PBEsol. Its other charges were started only there, and on another site its levels may differ.", "VASP then ran HSE06 on five of the defect's structures and on the perfect cell, with the atoms held. Those are the states that were stable in r²SCAN or might become so, and the hybrid hasn't tested any other charge. The valence-band top is the perfect cell's highest level, moved by r²SCAN's step from its k-point to the true top, and the gap of 2.0 eV is HSE06's by our DFT code. These values leave out spin–orbit coupling, which hardly changes the ground state's gap.", "As the Fermi level rises through the gap, the defect's charge goes from +1 to 0, then −1, then −2. (+1/0) lies 0.46 eV above the valence-band top and 1.54 eV below the conduction-band bottom. (0/−1) lies 1.63 eV above the valence-band top and 0.37 eV below the conduction-band bottom. (−1/−2) lies 1.97 eV above the valence-band top and 0.03 eV below the conduction-band bottom.", "Counting from the valence-band top, the study from r²SCAN's energies, in the same gap, has (0/−1) at 1.46 eV; (−1/−2) at 1.79 eV.", "At a charge of 0, its 3 nearest Nb (at first 2.11 to 2.30 Å away) move about 0.05 Å inwards, and its nearest Hf (at first 2.18 Å away) moves by under 0.05 Å on average. At a charge of −1, with one unpaired electron and 67% of the atoms' spin on two Nb, its 3 nearest Nb (at first 2.11 to 2.30 Å away) move about 0.05 Å inwards, and its nearest Hf (at first 2.18 Å away) moves by under 0.05 Å on average. At a charge of +1, with one unpaired electron and 69% of the atoms' spin on four Nb and one Hf, its 3 nearest Nb (at first 2.11 to 2.30 Å away) move by under 0.05 Å on average, and its nearest Hf (at first 2.18 Å away) moves about 0.1 Å outwards. At a charge of −2, its 3 nearest Nb (at first 2.11 to 2.30 Å away) move about 0.1 Å inwards, and its nearest Hf (at first 2.18 Å away) moves by under 0.05 Å on average.", "So near the conduction-band bottom, and at so high a charge, (−1/−2) may not lie in the gap at all, given the error of the correction for the cell's size.", "The level (−1/−2) lies so near the conduction-band bottom that the charge −2 may not be stable. In the study in r²SCAN, the last electron at a charge of −2 is bound hardly more deeply, if at all, than one that traps itself in the perfect crystal, which gains perhaps 0.27 eV with its self-interaction avoided. So it may belong or pass to the host, and that charge may not be stable."]}, "run_times": {"this_property": ["Our DFT code, r²SCAN single point (20 atoms, 50 k-points): 10 s on 4 vCPUs (Intel Xeon).", "Our DFT code, HSE06 single point with band energies (20 atoms, 4×4×4 k-mesh, bands at 1 k-point): 80 s on 16 vCPUs (Intel Xeon).", "Our DFT code, r²SCAN single point with band energies (20 atoms, 81 k-points, bands at 4 k-points): 19 s on 4 vCPUs (Intel Xeon).", "Our DFT code, r²SCAN DFPT Γ-point phonons, permittivity and Born charges with their ground state (20 atoms, 80 k-points, 6×6×6 k-mesh for the field's response in a reduced basis): 13 min on 16 vCPUs (Intel Xeon).", "pydefect, finite-size charge corrections, 16 runs: 2 to 3 s each on 4 vCPUs, summing to 39 s.", "Its runs, timed or not, include those on the perfect crystal, and the semilocal search for the defect's structures."]}}